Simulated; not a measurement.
{"material": "amorphous SiO₂/largely crystalline HfO₂ with an oxide layer of 75% Ga and 25% Ge", "family": "dipole layers between amorphous silica and largely crystalline hafnia", "design": {"dopant": "Ge", "codopant": "Ga", "share": 75}, "added_cations_1e14_per_cm2": {"Ga": 5.44, "Ge": 1.81}, "method": "Learned potentials made this structure. NEP89 quenched the two films, and PET-MAD relaxed them, and then, with every mass set to 25 u, melted the middle of the stack at 5000 K, held it at 3200 K for 4.5 ps, cooled it to 1400 K in 9 ps and then to 100 K, and relaxed it. r²SCAN at 500 eV (PAW, Γ point, dipole correction) then relaxed it for up to 12 steps, towards 0.12 eV/Å. Atoms tagged 0 stayed where the potentials put them, and those tagged 2 moved as one body. The undoped stacks' and crystalline oxides' values were calculated beforehand in the DFT code, with the same PAW files. A threshold shift is the vacuum step of a blank, which is the same stack with a layer of HfO₂, less this stack's.", "check_against_measurements": "This method missed its check: for six elements, differences between mean shifts were 0.32 V off, where 0.25 was allowed and predicting no change gives 0.44. That supports a large change's direction, and not its size. The other quantities are unchecked. No measured shift was compared for Ga. No measured shift was compared for Ge.", "limits": "There is no silicon channel, gate metal or fixed charge, and the layer was put at the interface by hand. The potentials have no explicit long-range electrostatics. PET-MAD's energies favour large dipoles more than r²SCAN's do, so it probably exaggerates differences between layers. The slab's free faces can set its gap. The melt's height is fixed by an assumed volume for each oxide, which the added thickness mostly repeats.", "note": "This is one small glass. Its step scatters from glass to glass by 0.6 to 1.2 V, depending on the layer, so only the mean of many is a prediction. A state's shares are as the DFT code divides it among the atoms, and another division would give other shares.", "zero_of_the_shifts": "The blank only adds HfO₂ to HfO₂, which should shift nothing, yet its vacuum step lies 0.26 ± 0.05 V from that of the stack with no layer, for an unknown cause. So the zero of these shifts is unsure by about that much, and those from the blank were mostly more negative than the measured ones.", "threshold_shift_of_all_cells_V": {"mean": 0.175, "standard_error": 0.072, "cells": 128, "mean_from_the_stack_with_no_layer": 0.44}, "r2SCAN": {"vacuum_step_hafnia_less_silica_eV": -2.655, "slab_gap_eV": 3.184, "highest_filled_state_shares": {"O": 0.95, "Si": 0.04, "Hf": 0.01, "Ge": 0.0, "Ga": 0.0}, "lowest_empty_state_shares": {"O": 0.54, "Si": 0.01, "Hf": 0.22, "Ge": 0.01, "Ga": 0.22}, "threshold_shift_V": 1.011, "largest_force_left_eV_per_angstrom": 0.075, "dopants": {"Ga": {"effective_coordination_number": 4.01, "oxygen_bond_angstrom": 1.869, "share_of_its_oxygens_on_Si": 0.21, "share_of_its_oxygens_on_Hf": 0.63}, "Ge": {"effective_coordination_number": 3.92, "oxygen_bond_angstrom": 1.738, "share_of_its_oxygens_on_Si": 0.25, "share_of_its_oxygens_on_Hf": 0.5}}, "Si_O_Si_bridges": 44, "oxygens_on_one_Si": 8, "O_O_bonds": 0}, "structure_from_the_learned_potentials": {"cell_angstrom": [10.5, 10.5, 29.0], "elements": "O O O O O O Si Si Si O O O Si O Si Si Si Si O O O O O Si O O O Si O O Si O O O Si O O O Si O O Si O O O O O Si Si O Si O O O O O Si O O Si O Si O Si Si Si O O Si O O O O Hf Hf O Hf Hf O O Hf O O O Hf O O O O O O O Hf O Hf O O O O O Hf Hf O O O Hf Hf Hf O Hf O Hf O O O Hf O Hf O O O O O Hf O O O O O Hf O O Hf O Hf O O O Hf O O Hf Hf O O O O Ge O Ga O O O O O Ga Ga Ge Ga O O Ga O Ga O", "tags": "110011000000110100011000011101011011011011000001000010111000010101010111122221121222212121222121212221222112111121121212212111122212111111112212111111111111111111111", "positions_angstrom": [[2.709, 4.579, 13.412], [3.632, 5.313, 11.022], [2.245, 6.961, 6.199], [9.739, 0.756, 5.412], [0.872, 1.146, 11.213], [7.396, 10.151, 10.101], [4.377, 3.445, 6.98], [8.325, 4.834, 6.761], [2.793, 5.748, 7.127], [3.972, 4.904, 6.348], [1.731, 2.239, 9.051], [9.006, 8.667, 5.74], [0.507, 10.129, 11.495], [0.745, 9.322, 10.124], [6.05, 4.673, 8.989], [7.999, 0.172, 11.516], [5.438, 9.182, 6.817], [8.047, 7.608, 6.537], [8.058, 1.578, 7.183], [1.297, 3.555, 11.466], [3.86, 7.892, 10.55], [2.16, 9.079, 7.95], [0.265, 2.458, 6.989], [9.608, 6.411, 8.772], [4.755, 3.789, 8.541], [7.102, 3.829, 9.94], [3.262, 0.835, 13.95], [2.663, 9.832, 13.766], [3.973, 8.956, 6.141], [8.671, 6.666, 12.926], [6.451, 1.424, 7.061], [7.95, 1.793, 11.462], [4.665, 3.201, 12.35], [10.213, 9.863, 7.62], [9.449, 5.693, 11.907], [9.742, 2.881, 9.921], [1.187, 9.284, 5.542], [5.628, 6.082, 9.605], [1.203, 4.241, 12.946], [9.506, 5.06, 7.873], [9.44, 6.17, 10.357], [4.083, 4.72, 12.501], [5.422, 9.258, 8.46], [1.712, 4.614, 7.599], [3.032, 2.526, 6.867], [6.487, 8.022, 6.41], [5.645, 2.652, 6.349], [4.057, 6.435, 9.916], [9.346, 2.083, 6.323], [3.34, 6.514, 8.44], [2.411, 8.58, 6.414], [6.914, 4.845, 7.608], [9.439, 10.032, 11.798], [8.411, 7.38, 8.146], [3.766, 8.916, 12.989], [1.347, 9.709, 12.803], [0.778, 2.49, 10.378], [0.404, 7.352, 8.543], [8.251, 6.157, 5.824], [1.647, 2.975, 7.621], [6.047, 0.08, 6.257], [4.689, 8.773, 11.631], [5.942, 1.275, 8.594], [8.35, 3.186, 10.76], [10.173, 9.781, 5.998], [5.896, 10.394, 9.51], [8.738, 3.546, 5.839], [4.94, 10.213, 10.835], [0.667, 8.96, 8.563], [8.745, 4.229, 11.942], [5.91, 7.978, 12.265], [4.699, 3.125, 15.335], [3.859, 6.694, 18.615], [1.897, 4.529, 22.055], [8.894, 4.523, 22.061], [0.146, 0.388, 21.764], [0.151, 7.113, 23.157], [7.339, 8.32, 19.407], [5.423, 9.304, 19.853], [7.148, 5.638, 21.776], [8.555, 0.655, 17.254], [7.148, 0.389, 21.77], [5.4, 5.969, 23.588], [0.13, 3.11, 21.572], [3.647, 1.86, 23.156], [6.371, 1.602, 14.297], [1.896, 0.72, 23.574], [6.608, 4.059, 17.511], [5.394, 3.157, 23.541], [1.861, 9.73, 19.898], [1.906, 8.413, 23.52], [3.664, 8.362, 21.568], [0.142, 1.861, 23.156], [1.242, 6.385, 17.073], [3.655, 7.115, 23.156], [5.646, 9.372, 15.017], [8.901, 8.41, 23.534], [9.356, 7.093, 18.576], [1.901, 5.973, 23.58], [1.889, 3.159, 23.522], [5.401, 9.774, 22.052], [0.195, 8.394, 19.384], [8.897, 0.715, 23.581], [3.65, 0.389, 21.762], [5.405, 8.411, 23.531], [7.059, 3.3, 19.469], [5.356, 0.289, 18.269], [5.4, 4.524, 22.064], [3.498, 4.29, 17.723], [3.64, 3.012, 19.462], [2.016, 4.39, 19.878], [5.28, 5.7, 17.596], [5.392, 0.714, 23.579], [6.555, 1.42, 16.997], [8.407, 1.88, 19.029], [7.145, 1.861, 23.163], [5.483, 1.769, 19.596], [8.896, 9.774, 22.054], [0.843, 9.183, 17.587], [8.904, 5.967, 23.585], [3.655, 3.11, 21.575], [1.619, 2.157, 16.389], [3.652, 5.637, 21.771], [1.896, 0.538, 17.934], [1.726, 7.159, 19.709], [5.279, 4.338, 19.901], [7.361, 7.234, 15.098], [8.888, 3.158, 23.539], [7.143, 3.108, 21.578], [1.899, 9.779, 22.048], [9.008, 9.412, 19.947], [0.147, 5.635, 21.77], [3.442, 8.393, 19.513], [1.824, 1.91, 19.431], [10.333, 2.776, 19.337], [8.853, 4.206, 19.938], [3.766, 1.663, 17.744], [7.185, 9.765, 18.03], [5.619, 7.398, 14.221], [8.788, 2.46, 16.066], [0.145, 8.36, 21.571], [7.153, 7.115, 23.163], [6.811, 2.928, 15.822], [7.154, 8.359, 21.573], [8.353, 10.347, 15.464], [9.23, 5.32, 15.725], [0.416, 5.624, 12.591], [8.953, 6.762, 14.662], [0.455, 3.46, 14.148], [4.587, 2.036, 13.702], [5.08, 5.66, 13.318], [3.639, 9.708, 17.992], [10.487, 4.001, 17.704], [7.137, 10.175, 12.762], [2.345, 9.167, 15.22], [9.931, 5.805, 17.364], [1.171, 8.085, 16.088], [6.926, 10.364, 14.458], [0.029, 3.183, 15.879], [10.412, 1.075, 18.0], [4.887, 6.491, 15.938], [2.233, 5.71, 18.564], [10.185, 7.869, 15.119], [3.263, 2.95, 16.397], [6.6, 6.759, 18.592]]}, "structure_after_r2SCAN": {"cell_angstrom": [10.5, 10.5, 29.0], "elements": "O O O O O O Si Si Si O O O Si O Si Si Si Si O O O O O Si O O O Si O O Si O O O Si O O O Si O O Si O O O O O Si Si O Si O O O O O Si O O Si O Si O Si Si Si O O Si O O O O Hf Hf O Hf Hf O O Hf O O O Hf O O O O O O O Hf O Hf O O O O O Hf Hf O O O Hf Hf Hf O Hf O Hf O O O Hf O Hf O O O O O Hf O O O O O Hf O O Hf O Hf O O O Hf O O Hf Hf O O O O Ge O Ga O O O O O Ga Ga Ge Ga O O Ga O Ga O", "tags": "110011000000110100011000011101011011011011000001000010111000010101010111122221121222212121222121212221222112111121121212212111122212111111112212111111111111111111111", "positions_angstrom": [[2.548, 4.752, 13.399], [3.476, 5.524, 11.054], [2.245, 6.961, 6.199], [9.739, 0.756, 5.412], [0.729, 1.244, 11.228], [7.331, 10.151, 10.108], [4.377, 3.445, 6.98], [8.325, 4.834, 6.761], [2.793, 5.748, 7.127], [3.972, 4.904, 6.348], [1.731, 2.239, 9.051], [9.006, 8.667, 5.74], [0.394, 10.204, 11.44], [0.695, 9.402, 10.092], [6.05, 4.673, 8.989], [7.931, 0.207, 11.5], [5.438, 9.182, 6.817], [8.047, 7.608, 6.537], [8.058, 1.578, 7.183], [1.251, 3.684, 11.385], [3.785, 8.011, 10.424], [2.16, 9.079, 7.95], [0.265, 2.458, 6.989], [9.608, 6.411, 8.772], [4.755, 3.789, 8.541], [7.079, 3.831, 9.941], [3.064, 0.989, 13.738], [2.544, 9.961, 13.642], [3.973, 8.956, 6.141], [8.406, 6.756, 12.743], [6.451, 1.424, 7.061], [7.963, 1.823, 11.437], [4.494, 3.403, 12.225], [10.213, 9.863, 7.62], [9.302, 5.773, 11.852], [9.717, 2.963, 9.875], [1.187, 9.284, 5.542], [5.591, 6.059, 9.654], [1.066, 4.446, 12.813], [9.506, 5.06, 7.873], [9.316, 6.185, 10.31], [3.946, 4.908, 12.494], [5.422, 9.258, 8.46], [1.712, 4.614, 7.599], [3.032, 2.526, 6.867], [6.487, 8.022, 6.41], [5.645, 2.652, 6.349], [4.035, 6.513, 9.898], [9.346, 2.083, 6.323], [3.34, 6.514, 8.44], [2.411, 8.58, 6.414], [6.914, 4.845, 7.608], [9.347, 10.026, 11.782], [8.411, 7.38, 8.146], [3.682, 9.022, 12.908], [1.257, 9.737, 12.697], [0.742, 2.561, 10.341], [0.404, 7.352, 8.543], [8.251, 6.157, 5.824], [1.647, 2.975, 7.621], [6.047, 0.08, 6.257], [4.576, 8.896, 11.504], [5.942, 1.275, 8.594], [8.34, 3.222, 10.74], [10.173, 9.781, 5.998], [5.858, 10.419, 9.486], [8.738, 3.546, 5.839], [4.838, 10.346, 10.772], [0.667, 8.96, 8.563], [8.695, 4.269, 11.936], [5.794, 8.096, 12.128], [4.36, 3.386, 15.093], [3.402, 7.205, 18.362], [1.404, 5.134, 21.694], [8.401, 5.128, 21.7], [-0.348, 0.993, 21.402], [-0.343, 7.718, 22.796], [6.856, 8.871, 19.076], [4.933, 9.872, 19.527], [6.655, 6.243, 21.415], [8.15, 1.16, 17.092], [6.655, 0.994, 21.409], [4.906, 6.574, 23.226], [-0.364, 3.715, 21.211], [3.153, 2.465, 22.795], [6.145, 1.882, 14.12], [1.402, 1.325, 23.212], [6.216, 4.597, 17.166], [4.901, 3.762, 23.18], [1.378, 10.288, 19.549], [1.412, 9.018, 23.158], [3.171, 8.967, 21.207], [-0.352, 2.466, 22.794], [0.776, 6.858, 16.799], [3.162, 7.72, 22.795], [5.367, 9.73, 14.919], [8.408, 9.015, 23.172], [8.894, 7.629, 18.251], [1.408, 6.578, 23.218], [1.395, 3.764, 23.161], [4.907, 10.38, 21.691], [-0.284, 8.961, 19.017], [8.404, 1.32, 23.22], [3.156, 0.994, 21.4], [4.912, 9.016, 23.17], [6.614, 3.814, 19.1], [4.897, 0.838, 17.941], [4.907, 5.129, 21.703], [3.035, 4.792, 17.382], [3.184, 3.54, 19.113], [1.53, 4.948, 19.552], [4.839, 6.172, 17.378], [4.898, 1.32, 23.218], [6.195, 2.003, 16.82], [7.996, 2.392, 18.876], [6.651, 2.466, 22.802], [5.004, 2.314, 19.297], [8.403, 10.379, 21.693], [0.37, 9.722, 17.22], [8.41, 6.572, 23.224], [3.161, 3.715, 21.214], [1.196, 2.635, 16.146], [3.159, 6.242, 21.41], [1.458, 1.079, 17.633], [1.239, 7.729, 19.367], [4.824, 4.906, 19.524], [7.069, 7.596, 14.93], [8.394, 3.763, 23.178], [6.649, 3.713, 21.217], [1.405, 10.384, 21.687], [8.53, 10.005, 19.566], [-0.347, 6.24, 21.409], [2.967, 8.943, 19.159], [1.41, 2.455, 19.15], [9.905, 3.303, 19.08], [8.364, 4.795, 19.58], [3.328, 2.191, 17.434], [6.679, 10.28, 17.711], [5.31, 7.724, 14.081], [8.391, 2.903, 15.845], [-0.349, 8.965, 21.21], [6.659, 7.72, 22.802], [6.431, 3.419, 15.504], [6.661, 8.964, 21.212], [8.113, 10.723, 15.376], [8.913, 5.678, 15.481], [0.304, 5.838, 12.455], [8.636, 7.118, 14.422], [0.199, 3.718, 13.952], [4.361, 2.199, 13.525], [4.961, 5.817, 13.335], [3.175, 10.245, 17.654], [10.076, 4.482, 17.454], [7.022, 10.276, 12.737], [2.194, 9.345, 15.088], [9.485, 6.262, 17.145], [0.77, 8.517, 15.812], [6.697, 10.66, 14.373], [-0.407, 3.668, 15.642], [9.994, 1.607, 17.803], [4.41, 6.944, 15.726], [1.779, 6.252, 18.259], [9.862, 8.268, 14.743], [2.834, 3.455, 16.042], [6.142, 7.289, 18.312]]}, "run_times": ["melt and quench of 2 cells with the learned potential PET-MAD, 64 runs (165 atoms): 2,608 to 5,691 s each on 4 vCPUs (AMD EPYC, Intel Xeon).", "r²SCAN relaxation, 128 runs (165 atoms): 103 to 816 s each on 16 vCPUs (AMD EPYC, Intel Xeon).", "HSE06 single point, 4 runs (165 atoms): 396 to 759 s each on 16 vCPUs (AMD EPYC)."]}